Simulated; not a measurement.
{"fragment": "COH", "formula": "CHO", "face": "HfSi(210)", "about": "Part of a network of reactions for the thermal atomic layer deposition of HfSi on itself. The slab was cut from the crystal at rev-vdW-DF2's lattice (a = 6.878, b = 3.778, c = 5.234 Å), and is 6.0 Å thick, with its lowest 42% of atoms held and Si outermost. In rev-vdW-DF2 it had the lowest surface energy of 39 endings of 9 low-index faces that aren't polar, each in its smallest cell, at chemical potentials midway between those of the film's equilibria with its two neighbouring solids. In rev-vdW-DF2's tests of this slab with Cl, CO and an adatom, a finer k-mesh than the energies' moved an energy of adsorption by up to 0.004 eV (0.2%), a wider cell (where the site was the same) by 0.009 eV (0.5%), and more held layers by 0.07 eV (4.1%), where the percentages are of those energies' mean size.", "method": "Plane-wave PAW DFT. rev-vdW-DF2 made the structures and vibrations, from starts that learned potentials proposed, and r²SCAN+rVV10, optB88-vdW and RPBE are single points on those structures. optB88-vdW is close kin to rev-vdW-DF2, so their agreement shows little, and RPBE has no dispersion, so it binds large fragments too weakly. A star marks what is adsorbed. Each fragment is alone in its cell on a clean face, where a film that grows is crowded and rough. Energies are electronic, with no zero-point energy unless they say so. The slab is Hf24Si24, with its lowest 20 atoms held, in a cell of 1.07 nm² by 22.5 Å, with a dipole correction. Its k-mesh is 2×2 shifted for structures and 3×3 for energies, which are extrapolated from a Gaussian smearing of 0.2 eV. Each energy had a search for lower electronic states. rev-vdW-DF2's also tested for a magnet, and the other methods have spin only where it found one. Free molecules and solids were relaxed in rev-vdW-DF2 too, in cells and meshes of their own, and each method has one cutoff for them and the slab. Atoms count as bonded within 1.22 times the sum of their covalent radii plus 0.1 Å, and hollows of different stacking aren't told apart. Wavenumbers are with the slab held still, so by the reduced mass the stretch of a bond to one of its atoms is too low, by up to about half where that atom is much the lighter.", "search": "The learned potential PET-MAD relaxed 40 starts, which were made by docking it at random sites. It then tried 16 changes to the lowest. Another learned potential relaxed 96 more starts. DFT relaxed 4 of the proposed structures.", "known_errors": ["Against 9 binding energies of H, O and small molecules on Ru, Rh and Ir, derived from measurements, the mean absolute error was 0.33 eV (29% of the mean size) in rev-vdW-DF2, 0.49 (43%) in r²SCAN+rVV10, 0.33 (29%) in optB88-vdW and 0.29 (25%) in RPBE. In rev-vdW-DF2, all of them were too strong. RPBE's error is mostly that of NH₃ and two alkanes, which it binds too weakly or not at all. In rev-vdW-DF2, 7 differences between them of over 0.2 eV (0.61 on average) were 25% off, and 100% had the right sign. So rev-vdW-DF2 missed our pass mark (0.2 eV and 25%, with differences under 50% off and 85% right in sign). Trends between faces are barely tested. No measured case had a halogen, a precursor or a large ligand, or was on Mo or a compound.", "A random 75 early fragments were searched again, about three times as hard and from another seed. In rev-vdW-DF2 that found a state over 0.1 eV lower (3% of a mean formation energy) in 6 of them, by at most 0.8 eV. The larger ones among them had had about 50 to 65 starts on PET-MAD, where later ones have 112."], "formation_energy_eV": {"reaction": "CH4(g) + H2O(g) → COH* + 2.5 H2(g)", "rev-vdW-DF2": 1.82, "r²SCAN+rVV10": 2.02, "optB88-vdW": 1.79, "RPBE": 2.54, "range": "0.75 eV, 37% of their mean size (0.23 eV without RPBE)", "signs": "agree"}, "in_rev-vdW-DF2": {"bonded": "C to 2 Hf and 1 Si; O to 1 Hf", "bonds_to_the_slab_Å": {"C1–Si(s)": [1.88], "C1–Hf(s)": [2.13, 2.34], "O2–Hf(s)": [2.43]}, "own_bonds_Å": {"C1–O2": 1.41, "O2–H3": 0.98}, "bader_charge_e": -1.46, "bader_charges_e": {"C1": -0.94, "O2": -1.08, "H3": 0.56}, "work_function_eV": {"clean": 4.4, "with_it": 4.3}, "d_band_centre_of_the_bonded_atoms_when_clean_eV": 1.42, "largest_move_of_a_slab_atom_Å": 0.19, "wavenumbers_cm-1": "182 189 387 426 487 565 1027 1181 3497", "poses_and_their_eV_above_it_on_the_structures_mesh": [["C to 2 Hf and 1 Si; O to 1 Hf", 0.0], ["C to 2 Hf and 1 Si; O to 1 Hf", 0.06], ["C to 2 Hf and 1 Si; O to 1 Hf", 0.08]], "structure_Å": "C1 0.00 0.00 0.82; O2 -0.13 1.18 1.59; H3 -1.05 1.24 1.93; Hf(s) -0.25 1.68 -0.79; Hf(s) -0.90 -1.52 -0.37; Si(s) 1.66 -0.48 0.08"}, "run_times": ["a search for a fragment's poses with the learned potential PET-MAD (51 atoms): 86 s on 16 vCPUs (Intel Xeon).", "relaxations with a learned potential, and not DFT (51 atoms): 15 s on one shared H100.", "rev-vdW-DF2 relaxation of a slab, 5 runs (48 to 51 atoms): 56 to 115 s each on 16 vCPUs (AMD EPYC, Intel Xeon).", "rev-vdW-DF2 single point on a slab, with a search for lower electronic states, 3 runs (48 to 51 atoms): 25 to 248 s each on 16 vCPUs (AMD EPYC, Intel Xeon).", "r²SCAN+rVV10 single point on a slab, with a search for lower electronic states, 2 runs (48 to 51 atoms): 90 to 189 s each on 16 vCPUs (AMD EPYC).", "optB88-vdW single point on a slab, with a search for lower electronic states, 2 runs (48 to 51 atoms): 30 to 50 s each on 16 vCPUs (AMD EPYC).", "RPBE single point on a slab, with a search for lower electronic states, 2 runs (48 to 51 atoms): 24 to 41 s each on 16 vCPUs (AMD EPYC).", "rev-vdW-DF2 force constants of an adsorbate by finite differences in the DFT code (51 atoms): 389 s on 16 vCPUs (Intel Xeon)."]}